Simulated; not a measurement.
{"formula": "ZrPtPb", "space_group": "F-43m", "property": "spin–orbit splittings at the band edges", "method": {"name": "r²SCAN with spin–orbit coupling", "program": "dft", "known_error": "In our tests on 11 semiconductors with no atom heavier than tellurium, r²SCAN's split-off energies were typically 5% under the measured ones (in Carrier and Wei, arXiv:cond-mat/0403409), while its gaps are usually too narrow, and its spin splittings have had only one test against measurement (Sakano et al., arXiv:1205.3005)."}, "notes": ["The bands, and so the gap, were made self-consistent with spin–orbit coupling, with no atom moved.", "Coordinates of k are in the reciprocal axes of the conventional cell.", "The remaining notes are on the crystal's structure and ground state.", "In an intermetallic compound, boride, carbide or silicide of a transition metal, the gap in r²SCAN can be too wide as well as too narrow.", "With spin–orbit coupling a gap in r²SCAN is usually too narrow, so it needn't be nearer the real one than the gap without."], "values": {"r²SCAN_gap_without_the_coupling_eV": 0.95, "r²SCAN_gap_with_the_coupling_eV": 0.81, "valence_top_at": "Γ", "conduction_bottom_at": "near k = (1, 0.06, 0.06)", "valence_split_off_energy_eV": 0.61, "valence_spin_splitting_meV": 0, "conduction_spin_splitting_meV": 100, "conduction_spin_splitting_coefficient_α_eV_Å": 0.7}, "structure": {"cell": {"a": 6.464}, "sites": [["Zr", "4a", 0, 0, 0], ["Pt", "4c", 0.25, 0.25, 0.25], ["Pb", "4b", 0.5, 0.5, 0.5]], "relaxed_in": "r²SCAN", "starting_structure": "a calculated one from the Alexandria database"}, "ground_state": {"method": "r²SCAN", "program": "dft", "energy_above_hull_meV_per_atom": 0, "magnetic_order": "none"}, "notes_on_the_results": {"notes": ["Without the coupling, the valence edge at Γ is a threefold level. With it, the edge there is fourfold, counting spins, and a twofold level lies 614 meV lower, which is the split-off energy.", "Without the coupling, the conduction edge isn't a threefold level that lies clear of the other bands, so it gets no split-off energy.", "Spins at the valence edge: the band's two branches lie within 1 meV of each other. At Γ the level is fourfold, or nearly, so no one linear coefficient describes it.", "Spins at the conduction edge: the band's two branches lie 103 meV apart. The edge lies 0.076 Å⁻¹ from X, where time reversal makes them meet, and 22 meV lower than the band there. Near X they part by 2αk, with a linear coefficient α of 0.70 eV Å across [1 0 0] and next to nothing along it. The spins turn the opposite way to k as k goes round the point, in Dresselhaus's pattern. Their component along any one axis makes up at most 50% of their squared length, with each direction of k weighted by its splitting squared. The points that are equivalent to it, or nearly, have other axes, and over them all the share is 33%. Rashba's pattern makes up 0% of the spins' squared length, with the same weights."]}, "run_times": {"this_property": ["r²SCAN+SOC single point with band energies (3 atoms, 6×6×6 k-mesh, with a search for the band edges over many further k-points): 6 s on 4 vCPUs (AMD EPYC)."]}}